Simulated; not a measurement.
{"formula": "Sr6AuN", "space_group": "C2/m", "property": "magnetic ground state among collinear orders", "method": {"name": "r²SCAN+rVV10", "program": "dft", "known_error": "On metals with no moment on V to Ni or in an f shell in our tests, it told rightly whether a magnet has a net moment or is an antiferromagnet in 4 of 7, gave moments to 7 of 18 that have no magnetic order, and made weak magnets' moments several times too large. Its competing phases and elements may have used any of our builds. Put on one zero, their energies agreed within 0.13 meV per atom in nine of ten, but about one magnetic run in fifty ended in another state."}, "notes": ["The values with spin–orbit coupling rest on a further run, with no atom moved and the spins started along c. All the others leave it out.", "The polarisation is averaged over about 0.1 eV."], "caution": "Some of these results are doubtful; see the notes after them.", "structure": {"cell": {"a": 7.333, "b": 12.471, "c": 7.11, "beta": 106.8}, "sites": [["Sr", "4i", 0.2569, 0, 0.7091], ["Sr", "8j", 0.2016, 0.3504, 0.7348], ["Au", "2a", 0, 0, 0], ["N", "2d", 0, 0.5, 0.5]], "relaxed_in": "r²SCAN+rVV10", "starting_structure": "a calculated one from the Alexandria database"}, "values": {"magnetic_order": "ferromagnetic", "kind_of_order_is_decided_in_this_method": false, "net_moment_μB_per_formula_unit": 0.4, "magnetisation_T": 0.015, "spin_polarisation_at_fermi_level_percent": 9, "with_spin_orbit": {"net_spin_moment_μB_per_formula_unit": 0.39}, "without_it_on_the_same_k_points": {"net_spin_moment_μB_per_formula_unit": 0.33}, "list_of_orders": [{"order": "parallel spins", "energy_meV_per_magnetic_atom": 0}, {"order": "no moments", "energy_meV_per_magnetic_atom": 22}]}, "ground_state": {"method": "r²SCAN+rVV10", "program": "dft", "energy_above_hull_meV_per_atom": 60}, "notes_on_the_results": {"notes": ["By their coarse meshes of k-points, the list's energies can be several meV off.", "The magnetic order is undecided, since no order with opposed spins was tried. The values are for parallel spins. The moment lies between the atoms. DFT often gives a metal weak moments that the real one lacks, so this one's may not be real.", "This is the lowest state found from two collinear starts. The list's distances and energies, per Au, are from rougher runs with fewer k-points, on the structure relaxed from parallel spins. With the two compared states relaxed and with the full k-points, the best other state lies 13.8 meV per Au higher. Most of the moment lies outside the spheres of the atoms that count as magnetic, so these energies aren't couplings between those atoms' spins."]}}